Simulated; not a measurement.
{"property": "binding energies and charge levels of a defect pair", "host": "monoclinic HfO₂", "formula": "HfO2", "space_group": "P2_1/c", "defect": "Si on a site of Hf next to a vacancy of O", "symbol": "Si_Hf–v_O", "method": "The defects' values and the gaps are calculated by DFT, and not measured. The main ones are the hybrid HSE06's, with PBE0's and r²SCAN's beside them where those were obtained. The program is the DFT code, a plane-wave PAW code, at 420 eV, with one mean-value k-point in each supercell. In every functional the cell is held at r²SCAN's lattice, and the host's sites and the distances between them are r²SCAN's. At each charge r²SCAN relaxed many starts in the small cell (sites, bonds made or broken, spins and random moves), and the best of those in the main cell. HSE06 then relaxed the best few at the charges that might be stable, with further starts where a carrier might settle on one atom. PBE0, whose gap is wider, relaxed HSE06's lowest states again. Charged cells have Kumagai and Oba's correction (Phys. Rev. B 89, 195205), by our own code, with the static permittivity. Band edges are the perfect crystal's in the same functional, a hybrid's from a coarse mesh plus r²SCAN's change to a fine one, and they aren't shifted to the measured gap. As a check of the size, r²SCAN's lowest structures were relaxed again in the large cell. There is no spin–orbit coupling, dispersion term or vibrational energy. Each run's spin is collinear and fixed. Open shells with no net spin were tried only on dangling bonds in a covalent crystal, or where some moments had turned over by themselves. Holes on separate anions were mostly tried only with parallel spins, so their net spin is undecided.", "known_error": "Against 60 measured levels of pairs, most of them in Si and none a deep one in an oxide, this method's HSE06 missed by 0.09 eV on average and by at most 0.42, so close levels or spins may be in the wrong order, and 14 of the 60 came out metastable or at or beyond a band's edge. Against 18 measured binding energies HSE06 missed by 0.21 eV on average and by at most 0.74, nearly always binding too strongly. Other functionals' values weren't checked against measurements. Levels in wide-gap oxides and nitrides are probably less sure, since they move with the share of exact exchange. The large cell moved about 95% of r²SCAN's levels and bindings by 0.09 eV or less, though it tends to move a layered host's further. Searching 61 defects again, with three times the random moves, found a lower state in HSE06 for 5 of them, by 0.2 to 0.5 eV, and at 7 of 183 stable charges.", "definitions": "The two parts are nearest neighbours of their kinds of site, and an interstitial lies beside its partner or on an atom beside it. A binding energy is the separate parts' energy less the pair's, so it's positive where they attract. At a fixed charge the parts share it in the cheapest way that their counted states allow, which may leave a hole (h⁺) or an electron (e⁻) to the crystal. At a given Fermi level each has its own stable charge, and electrons come and go at that level. A neutral defect is the lowest of its neutral state and its charged ones with their carriers given to the crystal, at the band's edge or self-trapped. Each charge has the lowest sites, shape and spin that were found for it, so a level may join states on unlike sites. Levels are thermodynamic. Stable charges, structures and unlabelled values are HSE06's. A level at or just beyond an edge is of a localised state, and may lie inside the real gap, above all where HSE06's is too narrow. Another functional's values are for the same charges, from its own valence band, and may lie outside its own gap. They're left out where no such state was obtained in it, or its lowest isn't counted. A state isn't counted if a carrier has over 30% of its weight spread on the far half of the atoms, so shallow, hydrogen-like levels are missing, and such a donor or acceptor shows as charged across the gap. Nor is one in which the host breaks down at an extreme charge, by joining its anions with more holes than the parts bring or by further atoms leaving their sites, though most that have a milder charge's shape do count, as do most pairs with v_O at +2. Such states weren't searched in full. A state's energy is its cell's less the perfect cell's, with its electrons exchanged at the valence band's top and no reservoir for its atoms. Its nearest atoms are in Å from its middle. An atom's moment is the spin in its share of the cell, which can be a neighbour's dangling bond's. A small v is a vacancy.", "notes_with_values_in_HSE06_unless_they_name_another_method": ["Some of these results are doubtful; see the notes after them."], "band_gap_eV": {"HSE06": 5.69, "PBE0": 6.45, "r2SCAN": 4.59}, "binding_energies": {"at_fixed_charge": [{"reaction": "Si_Hf(0) + v_O(+2) → Si_Hf–v_O(+2)", "binding_eV": {"HSE06": 1.2, "PBE0": 1.2, "r2SCAN": 1.17, "r2SCAN_in_the_large_cell": 1.17}}, {"reaction": "Si_Hf(0) + v_O(0) → Si_Hf–v_O(0)", "binding_eV": {"HSE06": 0.84, "PBE0": 0.82, "r2SCAN": 0.83, "r2SCAN_in_the_large_cell": 0.79}}, {"reaction": "Si_Hf(-1) + v_O(0) → Si_Hf–v_O(-1)", "binding_eV": {"HSE06": 0.99, "PBE0": 0.99, "r2SCAN": 1.02, "r2SCAN_in_the_large_cell": 1.03}}, {"reaction": "Si_Hf(-2) + v_O(0) → Si_Hf–v_O(-2)", "binding_eV": {"HSE06": 0.78, "PBE0": 0.78, "r2SCAN": 0.9, "r2SCAN_in_the_large_cell": 0.89}}, {"reaction": "Si_Hf(-2) + v_O(-2) → Si_Hf–v_O(-4)", "binding_eV": {"HSE06": 1.3, "PBE0": 1.33, "r2SCAN": 1.3, "r2SCAN_in_the_large_cell": 1.27}}], "by_fermi_level_in_HSE06": [{"fermi_level": "the host's own trapped hole's", "reaction": "Si_Hf(+1) + v_O(+2) + e⁻ → Si_Hf–v_O(+2)", "binding_eV": {"HSE06": 0.61}}, {"fermi_level": "mid-gap", "reaction": "Si_Hf(0) + v_O(+2) → Si_Hf–v_O(+2)", "binding_eV": {"HSE06": 1.2}}, {"fermi_level": "the conduction band's bottom", "reaction": "Si_Hf(-2) + v_O(-2) → Si_Hf–v_O(-4)", "binding_eV": {"HSE06": 1.3}}], "between_neutral_defects_in_HSE06": {"binding_eV": {"HSE06": 0.84}, "with_their_carriers_in_the_crystal": []}}, "stable_charges_in_HSE06": [2, 0, -1, -2, -4], "charge_transition_levels": [{"transition": "(+2/0)", "above_valence_band_eV": {"HSE06": 4.01, "PBE0": 4.4, "r2SCAN": 3.25, "r2SCAN_in_the_large_cell": 3.26}, "below_conduction_band_in_HSE06_eV": 1.68}, {"transition": "(0/-1)", "above_valence_band_eV": {"HSE06": 4.55, "PBE0": 4.93, "r2SCAN": 3.7, "r2SCAN_in_the_large_cell": 3.69}, "below_conduction_band_in_HSE06_eV": 1.14}, {"transition": "(-1/-2)", "above_valence_band_eV": {"HSE06": 5.2, "PBE0": 5.6, "r2SCAN": 4.45, "r2SCAN_in_the_large_cell": 4.46}, "below_conduction_band_in_HSE06_eV": 0.49}, {"transition": "(-2/-4)", "above_valence_band_eV": {"HSE06": 5.22, "PBE0": 5.61, "r2SCAN": 4.42, "r2SCAN_in_the_large_cell": 4.42}, "below_conduction_band_in_HSE06_eV": 0.47}], "levels_of_metastable_charges_between": [{"transition": "(+2/+1)", "above_valence_band_eV": {"HSE06": 4.27, "r2SCAN": 3.46}, "below_conduction_band_in_HSE06_eV": 1.42}, {"transition": "(+1/0)", "above_valence_band_eV": {"HSE06": 3.75, "r2SCAN": 3.03}, "below_conduction_band_in_HSE06_eV": 1.94}, {"transition": "(-2/-3)", "above_valence_band_eV": {"HSE06": 5.37, "r2SCAN": 4.5}, "below_conduction_band_in_HSE06_eV": 0.32}, {"transition": "(-3/-4)", "above_valence_band_eV": {"HSE06": 5.08, "r2SCAN": 4.33}, "below_conduction_band_in_HSE06_eV": 0.61}], "parts_alone": {"Si_Hf": {"stable_charges_in_HSE06": [1, 0, -1, -2], "charge_transition_levels": [{"transition": "(+1/0)", "above_valence_band_eV": {"HSE06": 0.7, "PBE0": 1.07, "r2SCAN": 0.11, "r2SCAN_in_the_large_cell": 0.09}, "below_conduction_band_in_HSE06_eV": 4.99}, {"transition": "(0/-1)", "above_valence_band_eV": {"HSE06": 4.7, "PBE0": 5.1, "r2SCAN": 3.89, "r2SCAN_in_the_large_cell": 3.93}, "below_conduction_band_in_HSE06_eV": 0.98}, {"transition": "(-1/-2)", "above_valence_band_eV": {"HSE06": 4.99, "PBE0": 5.39, "r2SCAN": 4.33, "r2SCAN_in_the_large_cell": 4.33}, "below_conduction_band_in_HSE06_eV": 0.69}]}, "v_O": {"stable_charges_in_HSE06": [2, 1, 0, -1, -2], "charge_transition_levels": [{"transition": "(+2/+1)", "above_valence_band_eV": {"HSE06": 3.63, "PBE0": 4.01, "r2SCAN": 2.85, "r2SCAN_in_the_large_cell": 2.85}, "below_conduction_band_in_HSE06_eV": 2.05}, {"transition": "(+1/0)", "above_valence_band_eV": {"HSE06": 4.02, "PBE0": 4.4, "r2SCAN": 3.3, "r2SCAN_in_the_large_cell": 3.3}, "below_conduction_band_in_HSE06_eV": 1.67}, {"transition": "(0/-1)", "above_valence_band_eV": {"HSE06": 5.32, "PBE0": 5.72, "r2SCAN": 4.47, "r2SCAN_in_the_large_cell": 4.47}, "below_conduction_band_in_HSE06_eV": 0.37}, {"transition": "(-1/-2)", "above_valence_band_eV": {"HSE06": 5.64, "PBE0": 6.05, "r2SCAN": 4.76, "r2SCAN_in_the_large_cell": 4.76}, "below_conduction_band_in_HSE06_eV": 0.05}]}}, "states": [{"method": "HSE06", "charge": 2, "stable_for_fermi_levels_eV": [0.0, 4.01], "net_spin_μB": 0, "structure": "One O lies between the sites, with 1 Si at 1.69 Å, 2 Hf at 2.15 to 2.67 Å and 2 O at 2.59 to 2.61 Å. One Si lies 0.32 Å from a 7-fold site of Hf, with 4 O at 1.66 to 1.70 Å. A 3-fold site of O is empty, 1.57 Å from the O and 2.20 Å from the Si. A 4-fold site of O is empty, 1.04 Å from the O and 2.44 Å from the Si. The two empty sites are 2.53 Å apart. Those two atoms are 1.69 Å apart.", "energy_eV": {"HSE06": 15652.345}, "of_which_Kumagai_Oba_correction_eV": -0.179, "nearest_atoms": ["O -0.31 0.13 0.12", "Si 0.57 -0.64 -1.10", "O 1.82 -1.56 -0.50", "O 1.42 0.65 -1.73", "O -0.26 -1.72 -2.11", "Hf -0.19 1.61 1.68", "Hf 2.88 -1.13 1.29", "Hf -1.95 2.04 -1.53", "Hf -2.36 -1.15 1.26", "O -0.89 2.89 0.20", "O 0.70 0.69 3.34", "O -0.97 0.63 -2.71", "O -1.72 0.44 2.55", "O -0.96 -2.38 0.38", "O 1.60 2.51 1.86", "O 1.52 -2.43 2.01", "O -4.01 0.09 0.90", "O -3.09 -1.68 -0.65", "O -3.61 0.88 -1.69", "O 3.77 0.46 0.03", "O 3.41 0.39 2.62"], "next_state_found": {"method": "HSE06", "higher_by_eV": {"HSE06": 0.07}, "net_spin_μB": 0, "structure": "One O lies between the sites, with 1 Si at 1.66 Å, 1 Hf at 1.98 Å and 1 O at 2.42 Å. One Si lies 0.36 Å from a 7-fold site of Hf, with 5 O at 1.66 to 1.98 Å. A 3-fold site of O is empty, 1.61 Å from the O and 2.32 Å from the Si. A 3-fold site of O is empty, 1.02 Å from the O and 2.25 Å from the Si. The two empty sites are 2.57 Å apart. Those two atoms are 1.66 Å apart."}}, {"method": "HSE06", "charge": 1, "stable_for_fermi_levels_eV": null, "net_spin_μB": 1, "structure": "One Si lies on a 7-fold site of Hf, with 4 O at 1.66 to 1.72 Å. A 3-fold site of O is empty, 2.24 Å from the Si. Its largest moments, in μB, are 0.31 on Hf and 0.29 on Hf.", "energy_eV": {"HSE06": 15656.611}, "of_which_Kumagai_Oba_correction_eV": -0.173}, {"method": "HSE06", "charge": 0, "stable_for_fermi_levels_eV": [4.01, 4.55], "net_spin_μB": 0, "structure": "One Si lies 0.66 Å from a 7-fold site of Hf, with 3 O at 1.70 to 1.81 Å. A 3-fold site of O is empty, 1.92 Å from the Si.", "energy_eV": {"HSE06": 15660.36}, "of_which_Kumagai_Oba_correction_eV": 0, "nearest_atoms": ["Si -0.65 0.70 0.06", "O 0.00 1.91 -0.94", "O -0.13 1.25 1.61", "O -2.27 1.38 0.53", "Hf 1.88 -2.33 -0.85", "Hf 1.43 -0.03 1.93", "O 2.74 -1.19 0.78", "O 1.06 -1.51 -2.58", "O 0.09 -3.22 -0.98", "O -2.28 -1.32 0.94", "O 0.20 -1.51 2.53", "O -2.31 1.54 -2.14", "O 2.46 1.48 0.64", "O -1.82 -1.18 -1.86"], "next_state_found": {"method": "HSE06", "higher_by_eV": {"HSE06": 0.11}, "net_spin_μB": 0, "structure": "One Si lies 0.98 Å from a 7-fold site of Hf, with 3 O at 1.66 to 1.74 Å and 2 Hf at 2.70 to 2.83 Å. A 3-fold site of O is empty, 1.33 Å from the Si."}}, {"method": "HSE06", "charge": -1, "stable_for_fermi_levels_eV": [4.55, 5.2], "net_spin_μB": 1, "structure": "One Si lies 0.84 Å from a 7-fold site of Hf, with 2 O at 1.70 to 1.73 Å and 1 Hf at 2.75 Å. A 3-fold site of O is empty, 1.42 Å from the Si. Its largest moments, in μB, are 0.51 on Si and 0.14 on Hf.", "energy_eV": {"HSE06": 15664.907}, "of_which_Kumagai_Oba_correction_eV": 0.352, "nearest_atoms": ["Si -0.45 0.54 -0.07", "O -0.02 1.95 -0.91", "O -0.46 1.20 1.54", "Hf 1.64 -2.08 -0.67", "Hf 1.25 0.12 2.05", "O 2.65 -1.03 0.97", "O 0.86 -1.35 -2.48", "O -0.13 -3.05 -0.86", "O 0.03 -1.38 2.64", "O -2.03 -1.05 -1.77", "O -2.49 -1.14 1.06", "O 2.29 1.67 0.78", "O -2.99 1.76 0.92"], "next_state_found": {"method": "HSE06", "higher_by_eV": {"HSE06": 0.37}, "net_spin_μB": 1, "structure": "One Si lies 0.49 Å from a 7-fold site of Hf, with 3 O at 1.71 to 1.80 Å. A 4-fold site of O is empty, 2.35 Å from the Si. Its largest moments, in μB, are 0.21 on Hf, 0.19 on Si, 0.17 on Hf and 0.11 on Hf."}}, {"method": "HSE06", "charge": -2, "stable_for_fermi_levels_eV": [5.2, 5.22], "net_spin_μB": 0, "structure": "One Si lies 0.73 Å from a 7-fold site of Hf, with 2 O at 1.76 to 1.79 Å and 1 Hf at 2.82 Å. A 3-fold site of O is empty, 1.47 Å from the Si.", "energy_eV": {"HSE06": 15670.106}, "of_which_Kumagai_Oba_correction_eV": 0.843, "nearest_atoms": ["Si -0.50 0.53 -0.09", "O 0.06 1.99 -0.90", "O -0.39 1.21 1.56", "Hf 1.62 -1.96 -0.58", "Hf 1.30 0.13 2.03", "O 2.80 -1.01 1.04", "O 0.90 -1.33 -2.44", "O 0.08 -1.38 2.65", "O -0.09 -3.03 -0.83", "O -2.04 -1.09 -1.80", "O -2.48 -1.15 1.10", "O -2.46 1.72 -1.97", "O -2.97 1.79 0.96"], "next_state_found": {"method": "HSE06", "higher_by_eV": {"HSE06": 0.18}, "net_spin_μB": 0, "structure": "One Si lies 0.99 Å from a 3-fold site of O, with 2 O at 1.73 to 1.76 Å and 2 Hf at 2.77 to 2.78 Å. A 7-fold site of Hf is empty, 1.26 Å from the Si."}}, {"method": "HSE06", "charge": -3, "stable_for_fermi_levels_eV": null, "net_spin_μB": 1, "structure": "One Si lies between the sites, with 1 O at 1.68 Å and 2 Hf at 2.60 to 2.74 Å. A 7-fold site of Hf is empty, 1.70 Å from the Si. A 3-fold site of O is empty, 1.06 Å from the Si. The two empty sites are 2.05 Å apart. Its largest moments, in μB, are 0.49 on Si.", "energy_eV": {"HSE06": 15675.471}, "of_which_Kumagai_Oba_correction_eV": 1.507}, {"method": "HSE06", "charge": -4, "stable_for_fermi_levels_eV": [5.22, 5.69], "net_spin_μB": 0, "structure": "One Si lies between the sites, with 1 O at 1.71 Å and 2 Hf at 2.44 to 2.75 Å. A 7-fold site of Hf is empty, 1.74 Å from the Si. A 3-fold site of O is empty, 1.07 Å from the Si. The two empty sites are 2.05 Å apart.", "energy_eV": {"HSE06": 15680.547}, "of_which_Kumagai_Oba_correction_eV": 2.354, "nearest_atoms": ["Si 0.52 0.15 -0.40", "O 0.20 1.81 -0.66", "Hf 1.75 -1.95 -0.47", "Hf 1.27 0.07 2.24", "O -0.35 1.15 2.13", "O -1.91 -1.15 -1.53", "O -2.87 1.70 1.19", "O -2.35 1.61 -1.70", "O -2.35 -1.23 1.32", "O 2.94 -1.09 1.29", "O 0.18 -1.52 2.91", "O 0.05 -3.18 -0.67", "O 2.46 1.70 1.10"]}, {"method": "HSE06", "charge": -5, "stable_for_fermi_levels_eV": null, "net_spin_μB": 1, "structure": "One Si lies between the sites, with 1 O at 1.75 Å and 2 Hf at 2.49 to 2.80 Å. A 7-fold site of Hf is empty, 1.84 Å from the Si. A 3-fold site of O is empty, 1.17 Å from the Si. The two empty sites are 2.05 Å apart. Of the host's other atoms, these have drawn apart: Hf–O from 2.25 to 2.95 Å. Its largest moments, in μB, are 0.28 on Hf, 0.21 on Hf and 0.13 on Si.", "energy_eV": {"HSE06": 15686.887}, "of_which_Kumagai_Oba_correction_eV": 3.316}, {"method": "HSE06", "charge": -6, "stable_for_fermi_levels_eV": null, "net_spin_μB": 0, "structure": "One Si lies between the sites, with 1 O at 1.79 Å and 3 Hf at 2.49 to 2.71 Å. A 7-fold site of Hf is empty, 1.88 Å from the Si. A 3-fold site of O is empty, 1.22 Å from the Si. The two empty sites are 2.05 Å apart. Of the host's other atoms, these have drawn together: O–Hf from 3.57 to 2.75 Å. Of the host's other atoms, these have drawn apart: Hf–O from 2.25 to 3.10 Å.", "energy_eV": {"HSE06": 15693.042}, "of_which_Kumagai_Oba_correction_eV": 4.449}], "search": {"charges_tried": [-6, -5, -4, -3, -2, -1, 0, 1, 2], "r2SCAN_relaxations_in_the_small_cell": 510, "r2SCAN_relaxations_in_the_main_cell": 75, "HSE06_relaxations": 40}, "host_crystal": {"lattice": "relaxed in r²SCAN", "primitive_cell_Å": ["5.1140 0.0000 -0.0063", "0.0000 5.1815 0.0000", "-0.8642 0.0000 5.2243"], "atoms_Å": ["Hf 0.8923 0.2168 1.5230", "Hf 3.3574 4.9648 3.6950", "Hf 3.7896 2.8075 1.0828", "Hf 0.4602 2.3740 4.1351", "O -0.1845 3.8465 2.7241", "O 4.4343 1.3350 2.4938", "O 4.0022 1.2557 5.1060", "O 0.2476 3.9258 0.1120", "O 1.6318 0.8613 3.4243", "O 2.6180 4.3202 1.7937", "O 2.1859 3.4521 4.4058", "O 2.0639 1.7294 0.8121"], "static_permittivity_in_r2SCAN_xx_yy_zz": [19.8, 18.3, 15.0], "supercells": {"small": {"atoms": 96, "nearest_image_Å": 10.6}, "main": {"atoms": 144, "nearest_image_Å": 12.4, "matrix": [[-1, 2, -1], [1, 2, 1], [2, -1, -1]], "k_point": [0.23, -0.23, -0.208]}, "large": {"atoms": 288, "nearest_image_Å": 15.9}}}, "notes_on_the_results": {"notes_with_values_in_HSE06_unless_they_name_another_method": ["Si_Hf–v_O(-4) has more electrons than such parts usually hold, near the conduction band, so some may be the host's own.", "Si_Hf(-2) has more electrons than such parts usually hold, near the conduction band, so some may be the host's own.", "v_O(-2) has another spin within 0.1 eV, so its spin is undecided.", "In HSE06 the host traps a hole by itself, 0.10 eV from the band's edge, so a further one that a defect holds no more than 0.05 eV deeper isn't counted."]}, "run_times": ["search of many r²SCAN relaxations, four at a time, in the small cell, 13 runs (95 to 96 atoms): 1,950 to 4,628 s each on 16 vCPUs (AMD EPYC).", "r²SCAN relaxation, in the main cell, 76 runs: 79 to 604 s each on 8 vCPUs (AMD EPYC, Intel Xeon).", "HSE06 band edges, in the primitive cell (12 atoms): 17 s on 32 vCPUs (AMD EPYC).", "r²SCAN band edges, in the primitive cell, 2 runs (12 atoms): 8 to 42 s each on 32 vCPUs (AMD EPYC).", "HSE06 relaxation, in the main cell, 41 runs: 7 to 24 s each on one H100.", "r²SCAN relaxation, in the large cell: 94 s on 32 vCPUs (AMD EPYC).", "r²SCAN relaxation, in the large cell, 5 runs: 7 to 11 s each on one H100.", "PBE0 relaxation, in the main cell, 6 runs: 6 to 10 s each on one H100.", "PBE0 band edges, in the primitive cell (12 atoms): 15 s on 32 vCPUs (AMD EPYC)."]}